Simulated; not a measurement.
{"formula": "RaIF", "space_group": "P4/nmm", "property": "orbital make-up of the electronic states", "method": {"name": "r²SCAN+rVV10, with Löwdin's projections of the states", "program": "our DFT code", "known_error": "In our tests on 61 crystals, our DFT code and VASP agreed within 0.05 eV on a centre and 1 point on a share nine times in ten, but another choice of orbitals often changes a share by 10 to 60% of itself, and typically moves a centre by 0.1 eV, or by 0.3 for an early metal's d and 0.7 for a metal's p."}, "notes": ["Our DFT code projects the states on free atoms' orbitals, made orthogonal by Löwdin's method, and our own script averages over energy, so counts and shares are approximate.", "A shell's centre is the mean energy of the middle 80% of its filled states, over all its element's atoms, and its marks are the means around their 10% and 90% points. Its count includes its share of the bonds, so a formally empty shell has one too.", "What a shell has below the lowest energy that is counted, as in the 2s bands of N, O and F, is left out, so its count can be short.", "Energies are from the valence-band top, and states are counted down to −12 eV. A shell may have gaps between its marks, so its centre is a mean and needn't be a level. Weight in a distant band can pull a mark far out, and the centre too.", "The shares of the highest filled and the lowest empty state are means over any states that are degenerate with them. Those within 0.3 eV can differ, since a flatter band nearby can outweigh that state.", "The rest of the states lies in shells that aren't named, such as most elements' outer s, or in no orbital, as between the atoms. Most metals' empty p shells aren't projected on, so their neighbours' counts and shares take in part of that weight.", "The empty d shell of Ra is projected on for the shares, and not for the counts.", "The d shell of Ra is wide enough to take in part of the neighbours' states, so its weight in the filled states can be too high.", "These states are calculated without spin–orbit coupling, which would split I 5p.", "The remaining notes are on the crystal's structure and ground state.", "Nearly all the compounds of Ra from which the hull is built are copies of like elements' compounds, so a missing competing phase is likelier than usual.", "The gap of a halide in r²SCAN+rVV10 is typically 25 to 35% too narrow, by our tests.", "With spin–orbit coupling a gap in r²SCAN+rVV10 is usually too narrow, so it needn't be nearer the real one than the gap without."], "values": {"filled_shells": {"I 5p": {"electrons_per_atom": 5.7, "centre_eV": -0.83, "lower_mark_eV": -1.7, "upper_mark_eV": -0.2}, "F 2p": {"electrons_per_atom": 5.8, "centre_eV": -3.33, "lower_mark_eV": -3.9, "upper_mark_eV": -2.9}}, "shares_within_0.3_eV_of_the_valence_band_top_percent": {"I 5p": 91, "Ra 6d": 5, "F 2p": 2, "the rest": 2}, "shares_within_0.3_eV_of_the_conduction_band_bottom_percent": {"Ra 6d": 71, "I 5p": 1, "F 2p": 1, "the rest": 28}, "shares_of_the_highest_filled_state_percent": {"I 5p": 93, "F 2p": 2, "Ra 6d": 2, "the rest": 2}, "shares_of_the_lowest_empty_state_percent": {"Ra 6d": 71, "the rest": 29}}, "structure": {"origin_choice": 2, "cell": {"a": 4.811, "c": 7.912}, "sites": [["Ra", "2c", 0.25, 0.25, 0.1717], ["I", "2c", 0.25, 0.25, 0.6535], ["F", "2a", 0.75, 0.25, 0]], "relaxed_in": "r²SCAN+rVV10", "starting_structure": "a calculated one, made by putting other elements into a structure from the Materials Project or the Crystallography Open Database, with its cell estimated from like compounds, by learned potentials and a fit to DFT's volumes"}, "ground_state": {"method": "r²SCAN+rVV10", "program": "our DFT code", "energy_above_hull_meV_per_atom": 0, "magnetic_order": "none"}, "run_times": {"this_property": ["Our DFT code, r²SCAN+rVV10 single point with density of states, 2 runs (6 atoms, 100 k-points, 1,008-point k-mesh for the density of states): 20 to 23 s each on 16 vCPUs (Intel Xeon).", "Of these, the runs added for the analysis of the shells (methods run: r²SCAN+rVV10) used 5.3 vCPU-minutes.", "Of these, the runs added for the analysis of the band edges (methods run: r²SCAN+rVV10) used 6.1 vCPU-minutes.", "A calculation may also rest on runs that weren't added for it."]}}